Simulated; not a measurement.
{"formula": "Ni2FeAl", "space_group": "I4/mmm", "property": "electric field gradients and quadrupole couplings", "method": {"name": "r²SCAN", "program": "our DFT code", "known_error": "In our tests on 74 crystals, none a known magnet or with a U, 83 quadrupole couplings lay typically 10% from the measured ones, but small ones can be far off, and in four salts with nearly degenerate d orbitals Fe's Mössbauer splittings were mostly 1.6 to 3 times too large."}, "notes": ["The gradients are for atoms at rest. Vzz is the tensor's principal value of largest size. A coupling is the size of eQVzz/h, for the isotope's tabulated quadrupole moment Q (Stone, IAEA, INDC(NDS)-0833, 2021).", "The gradient at Ni is less sure than the known error says. In our repeats of gradients over 0.3 × 10²¹ V/m² that passed our other checks, our DFT code's and VASP's sizes differed by over a quarter at 17 of 48 sites of Ni and 12 of 44 of Ir, against 4% of all others.", "The gradients are those of the magnetic state, whose order, uneven filling of the orbitals or slight distortion can give a site a gradient or an asymmetry that the structure's symmetry forbids. Where it makes a site's atoms differ, the largest is given. An NQR line leaves out the hyperfine field of that order, which would split it.", "The remaining notes are on the crystal's structure and ground state.", "r²SCAN puts the magnetic metals Cr, Fe and Co too low in energy beside many of their compounds, so one that has been made can seem unstable, most of all where that element is among its competing phases.", "r²SCAN can give a metal moments that are too large, or that the real one lacks, and can choose the wrong order."], "caution": "Some of these results are doubtful; see the notes after them.", "values": {"sites": {"Ni": {"Vzz_1e21_V_per_m2": -0.91, "asymmetry": 0.0, "isotope": "61Ni", "quadrupole_coupling_size_MHz": 3.56, "highest_NQR_line_MHz": 1.78}, "Fe": {"Vzz_1e21_V_per_m2": -0.44, "asymmetry": 0.0}, "Al": {"Vzz_1e21_V_per_m2": 0.31, "asymmetry": 0.0, "Vzz_axis": "along c", "isotope": "27Al", "quadrupole_coupling_size_MHz": 1.1, "highest_NQR_line_MHz": 0.33}}}, "structure": {"cell": {"a": 3.884, "c": 6.16}, "sites": [["Ni", "4d", 0, 0.5, 0.25], ["Fe", "2a", 0, 0, 0], ["Al", "2b", 0, 0, 0.5]], "relaxed_in": "r²SCAN", "starting_structure": "a calculated one from the Alexandria database"}, "ground_state": {"method": "r²SCAN", "program": "our DFT code", "energy_above_hull_meV_per_atom": 48, "magnetic_order": "ferromagnetic"}, "notes_on_the_results": {"notes": ["By Löwdin's projections, Al's p orbital along the axis of Vzz holds 0.96 electrons, and the two across it 0.96 each on average. These counts move charge from anions to cations, so they compare only between sites with like neighbours, and to about 0.03 electron. In our tests an imbalance of under 0.2 electron followed the gradient poorly.", "At Ni and Fe, a coarser mesh of k-points may change the gradient by up to a quarter, or by 0.04 × 10²¹ V/m² where it is small.", "The remaining notes are on the crystal's structure and ground state.", "The crystal's relaxation moved far from the starting structure."]}, "run_times": {"this_property": ["Our DFT code, r²SCAN single point with electric field gradients, 2 runs (4 atoms, spin-polarised): 23 s (8,100 k-points) and 74 s (21,600 k-points) on 16 vCPUs.", "Our DFT code, r²SCAN single point (4 atoms, 17×17×17 k-mesh, spin-polarised): 73 s on 4 vCPUs (Intel Xeon).", "Together these used 31 vCPU-minutes."]}}